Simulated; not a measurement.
{"formula": "CsBeCrTe3", "space_group": "Cmcm", "property": "band gap", "method": {"name": "HSE06, without phonons or spin–orbit coupling", "program": "dft", "known_error": "In our tests HSE06 left no gap in two magnets that are measured to have one of about 1 eV or more."}, "notes": ["The calculation keeps the crystal's symmetry, so it could miss a gap that needs orbitals or charges to order, or atoms to pair.", "The remaining notes are on the crystal's structure and ground state.", "r²SCAN+rVV10 can give a metal moments that are too large, or that the real one lacks, and can choose the wrong order."], "caution": "The crystal's structure or ground state is in some doubt; see the notes after the results.", "values": {"band_gap_eV": 0.0}, "structure": {"cell": {"a": 4.028, "b": 16.721, "c": 10.77}, "sites": [["Cs", "4c", 0, 0.2553, 0.25], ["Be", "4c", 0, 0.5375, 0.25], ["Cr", "4a", 0, 0, 0], ["Te", "4c", 0, 0.9488, 0.25], ["Te", "8f", 0, 0.3912, 0.5525]], "relaxed_in": "r²SCAN+rVV10", "starting_structure": "a calculated one from the Open Quantum Materials Database"}, "ground_state": {"method": "r²SCAN+rVV10", "program": "dft", "energy_above_hull_meV_per_atom": 15, "band_gap_eV": 0.0, "band_gap_with_spin_orbit_eV": 0.0, "magnetic_order": "ferromagnetic", "kind_of_order_is_decided_in_this_method": false}, "notes_on_the_results": {"notes": ["The valence and conduction bands overlap, by at least 0.49 eV.", "It isn't counted as a half-metal in HSE06: the minority spin has a gap of 2.20 eV, but the Fermi level lies at or beyond its lower edge.", "The remaining notes are on the crystal's structure and ground state.", "The magnetic order is undecided, since the lowest states are too close to rank with confidence."]}, "run_times": {"this_property": ["HSE06 single point with band energies (12 atoms, 60 k-points, bands at 6 k-points, spin-polarised): 3.3 min on 16 vCPUs (Intel Xeon).", "HSE06 single point with band energies (12 atoms, 60 k-points, bands at 6 k-points, spin-polarised): 2.0 min on 32 vCPUs (Intel Xeon).", "PBEsol+U single point, 2 runs (12 atoms, 10 k-points, spin-polarised): 16 to 18 s each on 4 vCPUs (Intel Xeon).", "PBEsol+U search for the lowest filling of the orbitals (12 atoms, 10 k-points, spin-polarised, light settings): 3.5 min on 4 vCPUs (Intel Xeon).", "Together these used 2.2 vCPU-hours."]}}